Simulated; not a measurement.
{"formula": "PtTi3Se6", "space_group": "R-3", "property": "optical response and colour of a metal", "method": {"name": "r²SCAN", "program": "dft", "known_error": "In our tests on 21 metals, its reflectance near 633 nm missed the measured one by 4 percentage points in the median, but by 19 to 28 in copper, TiN and AuAl₂, and in an earlier test by 38 in VN."}, "notes": ["The spectrum is that of independent particles, without local fields or spin–orbit coupling. The free electrons' damping isn't calculated, but taken as 0.1 eV. The transitions between bands are smeared by 0.1 eV, and their lifetimes, which would smooth peaks and dips, are left out.", "A reflectance is a flat surface's at normal incidence, and the colour is that of its mirror reflection in daylight. They and ε are means over polarisations. The film is free-standing and has that mean ε, and the sunlight is AM1.5G. The sphere is far smaller than the wavelength, and a value for a range is a mean over photon energy. The dip is the lowest clear local minimum from 390 to 750 nm, and its place is only rough.", "The lowest plasmon is taken as the first energy at which ε₁ rises through zero with an ε₂ under 2, or under 5 if that zero is sharp. The strongest peak of energy loss can lie far higher. Over 8 eV ε₁ often grazes zero, so the plasmon can be many eV wide, and another zero could have counted. Its energy hasn't been tested against measurement."], "structure": {"cell": {"a": 6.205, "c": 18.334}, "sites": [["Pt", "3a", 0, 0, 0], ["Ti", "3b", 0, 0, 0.5], ["Ti", "6c", 0, 0, 0.1659], ["Se", "18f", 0, 0.3397, 0.9167]], "relaxed_in": "r²SCAN", "starting_structure": "a guess, made by putting other elements into a known structure and scaling its cell"}, "values": {"unscreened_plasma_energy_of_free_electrons_eV": 2.08, "least_unscreened_plasma_energy_over_polarisations_eV": 1.99, "polarisation_of_plasmon_and_onset": "none, as they are those of the mean ε", "lowest_plasmon_eV": 20.14, "interband_onset_eV": null, "reflectance_percent": {"450 nm": 39, "550 nm": 36, "633 nm": 44, "650 nm": 45}, "permittivity_at_633_nm": {"ε1": 2.0, "ε2": 13}, "dip_in_reflectance": {"wavelength_nm": 550, "reflectance_percent": 35}, "interband_ε2": {"0.5 eV": 54, "0.75 eV": 40, "1 eV": 23, "1.25 eV": 14, "1.5 eV": 12, "2 eV": 12, "3 eV": 10, "5 eV": 7.8}, "colour_CIELAB": {"L*": 68, "a*": 6, "b*": -2, "C*": 6}, "sunlight_absorbed_by_an_opaque_piece_percent": 54, "daylight_through_a_10_nm_film_percent": 40, "width_of_hyperbolic_range_eV": 0.0, "absorption_of_a_small_sphere_in_water_um2_per_um3": {"400 to 700 nm": 16, "700 to 1350 nm": 8.1}, "mean_interband_ε2_from_800_to_2500_nm": 26}, "ground_state": {"method": "r²SCAN", "program": "dft", "energy_above_hull_meV_per_atom": 94, "magnetic_order": "none"}, "notes_on_the_results": {"notes": ["The free electrons' plasma energy is 2.08 eV (2.1 across c and 2.0 along c). The mean ε₁ first rises through zero at 0.22 eV, but with an ε₂ of 81 that is too damped to count as a plasmon. The lowest zero that is sharp, or has little loss, is the plasmon at 20.14 eV.", "The mean ε₂ of the transitions between bands is already over 1 at 0.3 eV, the lowest energy that is looked at, so no onset is given. A clear window, in which it stays under 1 just above the plasmon, is looked for only where the plasmon lies under 5 eV.", "At 633 nm, by axis, ε is 3.2 + 13i across c and −0.24 + 12i along c. Depending on the polarisation, it reflects 43% across c and 45% along c, a contrast of 2 points.", "Between 0.5 and 5 eV, a small sphere of it in water absorbs with its most prominent peak at 1.33 eV, where its cross-section for each volume is 10 μm² per μm³ and ε is 0.62 + 10i for the polarisation that absorbs most. By 5 eV that cross-section has risen further, to 58. The sphere's plasmon needs ε₁ near −3.5 and a small ε₂.", "From 7.19 eV to 7.53 eV, ε₁ is negative for one polarisation and positive for another, and that is the widest of several such stretches. But to count as hyperbolic it has to be larger in size than ε₂ in both, and no such range is 0.05 eV wide. Within that stretch it comes nearest at 7.29 eV, where ε is 0.27 + 3.6i across c and −0.27 + 3.7i along c."]}, "run_times": {"this_property": ["r²SCAN single point with independent-particle optics (10 atoms, 7×7×7 k-mesh, 155 bands, k·p interpolation between the k-points): 2.1 min on 4 vCPUs (AMD EPYC)."]}}